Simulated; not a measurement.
{"film": "amorphous Ga–Zn oxide (Ga:Zn = 5:1)", "defect": "one added H", "method": "Plane-wave PAW DFT in VASP 6.6.1, with the potentials In_d, Ga_d_GW, Zn, O and H, at 450 eV, in a periodic amorphous cell of about 72 metal atoms, made self-consistent at the one k-point (¼, ¼, ¼). Each run begins with a rough one in PBEsol, which in a charged cell gives a BRMIX warning, as it starts from neutral atoms. Every run is a single point at a structure that r²SCAN relaxed in our DFT code, in a cell that a learned potential had quenched. A defect's structure is a minimum from a search about one site. It needn't be the lowest there, nor its charge the stable one. The cell has one defect for about 100 O, and a uniform background cancels any charge. Its O are matched to the perfect film's by the least movement, which also names any vacant site, and a distance from the defect is from the nearest of that site and its H. r²SCAN and LAK are meta-GGAs, and HSE06 is a screened hybrid. A quadrupole coupling, as NMR sees it, is C_Q = eQV_zz/h, where V_zz is the largest principal value in size of the electric field gradient at the nucleus, with the atoms at rest and no spin. η is that tensor's asymmetry, from 0 to 1, and near 1 the sign of C_Q means little. Q is 2.85783 for ²H, −25.58 for ¹⁷O, 772 for ¹¹⁵In, 107 for ⁷¹Ga and 122 for ⁶⁷Zn, in mb (Pyykkö, Mol. Phys. 116, 1328, 2018), the last good to 8%. The cores are frozen, so their polarisation is left out. The atoms described are any H, any hydroxyl's O, the nearest metal to any H on metal and, where electrons are trapped, the nearby metal or pair of metals whose spheres gain most s electrons in r²SCAN. Beside an H, those must also match the metals that hold the electrons in our DFT code. If that leaves no O or no metal, the most changed one is added, which is that within 4 Å whose 1s level the defect moves most, up or down. In, Ga and Zn count as bonded to O within 2.65, 2.35 and 2.5 Å, and to H within 2.45, 2.2 and 2.25, and H to O within 1.3.", "film's_making": "The film is modelled by 8 cubic, periodic and stoichiometric cells of 174 atoms, with no surface and no hydrogen of their own. A learned potential cooled each from a melt, at 10 K/ps from 1,900 to 700 K, at no pressure. r²SCAN relaxed the cells to zero pressure, though a cube keeps a shear stress of about 1 GPa, and aged them: it put a vacancy (neutral, and +2) or a proton at each O, or a hydride beside each metal atom, relaxed, undid that and relaxed again, and kept any form that was over 0.04 eV lower with no O–O or metal–metal bond. A wider search can still find lower ones. A sputtered or ALD film isn't made so, and its structure may differ.", "known_errors": "Against PySCF's r²SCAN with all electrons in 11 small molecules, the gradients at In, Ga and Zn were on average 10 to 12% too small with the usual potentials, and 2 to 4% with semicore ones, which free the next s and p shells. With either they were about 4% too small at O, and 3% too large at H. In four cells of amorphous InGaZnO₄, semicore potentials raised In's by 10%, Ga's by 9% and Zn's by 4%. No value here is corrected for that. In five defects' cells with the usual potentials, a cutoff of 600 eV or four k-points moved an element's in r²SCAN by under 1% on average. No larger cell was tried, and no second code has repeated a film.", "lab_check": "Against seven measured couplings of Zn, Ga and O in crystalline oxides and hydroxides, r²SCAN's median miss was 20%, which misses our bar of 15%, LAK's 20% and HSE06's 18%. r²SCAN's were 20 to 26% too small at three Ga, 43% at the one Zn, and up to 17% too large at three O. With semicore potentials, which we tried afterwards, its median miss was 18%. We found none at In or H, or in a film.", "series": "Quadrupole couplings: added H atoms in amorphous Ga–Zn oxide (Ga:Zn = 5:1)", "cell": {"name": "cell 6, site 141", "atoms_with_no_defect": "Ga60 Zn12 O102", "side_Å": 12.78, "film's_density_g/cm³": 5.2}, "charge": "−1", "hydrogen_is": "a hydroxyl", "atoms_within_4_Å_of_the_defect_or_described_below,_by_their_numbers_in_this_cell,_xyz_in_Å": "H 174: 0.00 0.00 0.00; O 108: -0.60 -0.61 0.47; O 74: 1.59 1.09 -0.58; Ga 49: 0.34 -1.83 1.61; Ga 44: -0.61 -0.79 -2.60; Ga 10: 2.74 0.13 0.47; O 172: 1.96 -0.86 1.86; Ga 53: -2.60 -1.12 -0.17; Zn 65: 1.37 2.86 0.33; Ga 22: -0.87 1.60 -2.63; O 141: 0.71 -2.09 -2.34; Zn 62: -0.32 1.79 2.68; O 135: -2.00 -1.80 -1.82; O 150: 0.78 -3.18 0.39; O 149: -1.94 2.22 1.73; O 103: -2.37 -1.94 1.55; O 134: 1.48 2.24 2.20; Ga 14: 2.23 1.30 -2.32; O 133: -0.64 -0.04 3.42; O 75: -2.12 2.46 -1.59; O 91: 3.38 -1.16 -0.63; O 109: -3.63 0.48 -0.34; Ga 48: 0.14 -3.47 -1.27; Ga 23: -2.09 3.10 0.13; O 104: 0.85 2.49 -2.71; Ga 45: -2.25 -0.90 3.09; O 110: -0.32 3.91 0.29", "about_this_form": ["Its H is bonded as at charge +1, and metals nearby trap the two further electrons. Except in Ga-rich films with no In, such forms nearly always lie over their site's form at +1 in HSE06, even with the Fermi level at the conduction edge."], "nuclei": [{"nucleus": "²H of atom 174", "is": "a hydroxyl's H", "neighbours_(and_how_many_O_each_metal_has)": "nearest O at 0.974 and 2.01 Å; its O has Ga at 1.92 Å (4 O), Ga at 2.17 Å (5 O)", "C_Q_MHz": {"r²SCAN": 0.267, "LAK": 0.266, "HSE06": 0.268}, "η": {"r²SCAN": 0.09, "LAK": 0.09, "HSE06": 0.08}}, {"nucleus": "¹⁷O of atom 108", "is": "a hydroxyl's O", "neighbours_(and_how_many_O_each_metal_has)": "Ga at 1.92 Å (4 O), Ga at 2.17 Å (5 O); H at 0.974 Å", "from_the_defect_Å": 0.97, "in_the_perfect_film": "Ga at 1.81 Å (4 O), Ga at 1.83 Å (4 O), Ga at 2.23 Å (5 O)", "moved_from_there_Å": 2.32, "in_the_perfect_film_in_r²SCAN": {"C_Q_MHz": 5.34, "η": 0.22}, "C_Q_MHz": {"r²SCAN": 7.27, "LAK": 7.1, "HSE06": 7.41}, "η": {"r²SCAN": 0.73, "LAK": 0.81, "HSE06": 0.72}}, {"nucleus": "⁷¹Ga of atom 22", "is": "a metal with a share of the trapped electrons", "neighbours": "O at 1.84, 1.91 and 1.94 Å; nearest metal Ga at 2.40 Å", "from_the_defect_Å": 3.2, "in_the_perfect_film": "O at 1.79, 1.83, 1.87 and 1.89 Å; nearest metal Ga at 3.05 Å", "moved_from_there_Å": 0.36, "s_electrons_gained_in_r²SCAN": 0.1, "in_the_perfect_film_in_r²SCAN": {"C_Q_MHz": -9.9, "η": 0.83}, "C_Q_MHz": {"r²SCAN": -23.2, "LAK": -24.5, "HSE06": -24.3}, "η": {"r²SCAN": 0.25, "LAK": 0.25, "HSE06": 0.24}}, {"nucleus": "⁷¹Ga of atom 44", "is": "a metal with a share of the trapped electrons", "neighbours": "O at 1.86, 1.88 and 1.90 Å; nearest metal Ga at 2.40 Å", "from_the_defect_Å": 2.78, "in_the_perfect_film": "O at 1.81, 1.81, 1.83 and 1.85 Å; nearest metal Ga at 2.87 Å", "moved_from_there_Å": 0.33, "s_electrons_gained_in_r²SCAN": 0.09, "in_the_perfect_film_in_r²SCAN": {"C_Q_MHz": 14.0, "η": 0.95}, "C_Q_MHz": {"r²SCAN": -26.8, "LAK": -28.4, "HSE06": -28.0}, "η": {"r²SCAN": 0.26, "LAK": 0.24, "HSE06": 0.26}}], "other_atoms_within_4_Å": {"columns": "the atom (and its neighbours), its distance from the defect in Å, C_Q in MHz in the perfect film in r²SCAN, the same here in r²SCAN, LAK and HSE06, and η here in r²SCAN", "rows": ["O 74 (Ga2Zn) 2.01 4.74 3.18 3.02 3.28 0.52", "Ga 49 (4 O) 2.46 -9.5 -22.3 -22.5 -23.3 0.72", "Ga 10 (4 O) 2.79 13.4 12.8 12.7 13.1 0.77", "O 172 (Ga3) 2.84 5.83 5.53 5.17 5.73 0.25", "Ga 53 (5 O) 2.84 -11.4 7.2 7.3 7.4 0.79", "Zn 65 (4 O) 3.19 15.9 14.2 14.3 14.4 0.22", "O 141 (Ga2Zn) 3.22 4.64 4.35 4.06 4.54 0.62", "Zn 62 (4 O) 3.24 23.4 24.7 25.3 25.3 0.69", "O 135 (Ga3) 3.25 5.84 6.03 5.74 6.17 0.33", "O 150 (Ga2Zn) 3.29 5.99 5.78 5.35 5.99 0.52", "O 149 (GaZn2) 3.42 4.94 5.39 4.95 5.59 0.67", "O 103 (Ga3) 3.43 6.81 3.91 3.72 4.07 0.32", "O 134 (GaZn2) 3.47 4.36 4.78 4.59 4.85 0.86", "Ga 14 (4 O) 3.47 26.4 24.5 24.5 25.1 0.69", "O 133 (Ga2Zn) 3.48 4.96 5.02 4.81 5.13 0.51", "O 75 (Ga3, was Ga2Zn) 3.62 4.87 3.78 3.54 3.96 0.94", "O 91 (Ga2Zn) 3.63 5.81 5.77 5.37 5.98 0.12", "O 109 (Ga3) 3.68 3.92 -4.85 -4.68 -5.00 0.87", "Ga 48 (4 O) 3.69 24.5 26.7 26.7 27.3 0.16", "Ga 23 (4 O) 3.74 -32.9 -28.9 -28.9 -30.1 0.56", "O 104 (Ga3) 3.77 5.78 5.37 4.98 5.58 0.29", "Ga 45 (4 O) 3.93 -21.5 16.6 16.7 17.3 0.62", "O 110 (Ga2Zn) 3.93 6.24 6.30 5.95 6.48 0.24"]}, "run_times": ["r²SCAN ground state, with core levels and field gradients, in VASP, 2 runs (174 to 175 atoms): 408 to 582 s each on 16 vCPUs (AMD EPYC, Intel Xeon).", "LAK ground state, with core levels and field gradients, in VASP (175 atoms): 727 s on 16 vCPUs (Intel Xeon).", "HSE06 ground state, with core levels and field gradients, in VASP (175 atoms): 4,251 s on 16 vCPUs (AMD EPYC)."]}